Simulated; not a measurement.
{"formula": "Ti3Pd4P4", "space_group": "Pm", "property": "relaxed structure and formation energy", "method": {"name": "r²SCAN", "program": "dft", "known_error": "On compounds other than oxides and halides in our tests, it missed measured formation enthalpies by 0.06 eV per atom and volumes by 1.6% on average. Its competing phases and elements may have used any of our builds. Put on one zero, their energies agreed within 0.13 meV per atom in nine of ten, but about one magnetic run in fifty ended in another state."}, "notes": ["A learned potential took the relaxation's first steps, and DFT finished it. No distortion of lower symmetry was looked for, except any that an order of spins or orbitals brings, so the crystal may be unstable against one.", "The hull is built from a list of measured and predicted phases of these elements, in the same method. Most of those were relaxed by a learned potential and then loosely by DFT, which in a few left the potential's cell as it was.", "In our tests the cohesive energies of 22 transition metals missed by 0.4 eV per atom on average, and a compound carries its elements' errors in proportion.", "The states at the Fermi level are averaged over about 0.1 eV.", "A label such as Ti1 counts that element's sites, in the structure's order.", "Our list of phases has no other structure of this formula, so none was compared."], "values": {"formation_energy_eV_per_atom": -0.908, "energy_above_hull_meV_per_atom": 25, "cohesive_energy_eV_per_atom": 4.91, "band_gap_eV": 0.0, "states_at_fermi_level_per_eV_per_atom": 0.19, "unenhanced_sommerfeld_coefficient_mJ_per_K2_per_mol_of_atoms": 0.44, "density_g_per_cm3": 6.84, "volume_Å3_per_atom": 15.3, "magnetic_order": "none", "dimensions_of_bonding": 3, "is_polar": true, "nearest_neighbours_Å": {"Pd–P": 2.34, "Ti–P": 2.46}, "neighbours": {"Ti1 and Ti3": "5 P at 2.46 to 2.75 Å, 6 Pd at 2.83 to 3.00 Å and 2 Ti at 3.25 to 3.33 Å", "Ti2": "5 P (1 at 2.53, 2 at 2.58 and 2 at 2.71 Å), 6 Pd (3 at 2.86, 2 at 2.88 and 1 at 3.03 Å) and 4 Ti (2 at 3.25, 1 at 3.27 and 1 at 3.33 Å)", "Pd1 and Pd2": "4 P at 2.34 to 2.66 Å, 2 Pd at 2.74 to 2.77 Å and 4 Ti at 2.85 to 3.03 Å [PdP₄ tetrahedron, uneven bonds, angles 92 to 120°]", "Pd3": "4 P (2 at 2.37, 1 at 2.38 and 1 at 2.56 Å), 2 Pd at 2.77 Å and 5 Ti (2 at 2.86, 2 at 2.90 and 1 at 2.97 Å) [PdP₄ tetrahedron, angles 94 to 117°]", "Pd4": "4 P (1 at 2.37, 2 at 2.41 and 1 at 2.60 Å), 2 Pd at 2.74 Å and 5 Ti (1 at 2.83, 2 at 2.84 and 2 at 2.88 Å) [PdP₄ tetrahedron, angles 94 to 117°]", "P1": "4 Pd (1 at 2.35, 2 at 2.37 and 1 at 2.60 Å) and 3 Ti at 2.53 Å", "P2": "4 Pd (1 at 2.34, 2 at 2.41 and 1 at 2.66 Å) and 3 Ti (1 at 2.46 and 2 at 2.73 Å)", "P3": "4 Pd (1 at 2.38, 2 at 2.42 and 1 at 2.60 Å) and 4 Ti (2 at 2.54 and 2 at 2.71 Å)", "P4": "4 Pd (1 at 2.37, 2 at 2.42 and 1 at 2.56 Å) and 5 Ti (2 at 2.58, 1 at 2.60 and 2 at 2.75 Å)"}, "lowest_mixture_of_other_formulas": [{"formula": "TiP", "space_group": "P6_3/mmc", "share_of_atoms": 0.515, "formation_energy_eV_per_atom": -1.314, "structure_is_from": "the Materials Project"}, {"formula": "Pd3P", "space_group": "Pnma", "share_of_atoms": 0.424, "formation_energy_eV_per_atom": -0.509, "structure_is_from": "the Materials Project"}, {"formula": "TiPd3", "space_group": "P6_3/mmc", "share_of_atoms": 0.061, "formation_energy_eV_per_atom": -0.658, "structure_is_from": "the Materials Project"}], "energy_above_that_mixture_meV_per_atom": 25}, "structure": {"cell": {"a": 6.256, "b": 3.691, "c": 7.29, "beta": 91.3}, "sites": [["Ti", "1a", 0, 0, 0], ["Ti", "1a", 0.4991, 0, 0.1443], ["Ti", "1b", 0.5735, 0.5, 0.5073], ["Pd", "1a", 0.385, 0, 0.7622], ["Pd", "1a", 0.8925, 0, 0.3953], ["Pd", "1b", 0.1841, 0.5, 0.2664], ["Pd", "1b", 0.6788, 0.5, 0.8864], ["P", "1a", 0.3049, 0, 0.4453], ["P", "1a", 0.8027, 0, 0.705], ["P", "1b", 0.2714, 0.5, 0.9503], ["P", "1b", 0.7809, 0.5, 0.2017]], "relaxed_in": "r²SCAN", "before_relaxation": {"source": "a calculated one from the Open Quantum Materials Database", "space_group": "Pm", "cell": {"a": 6.248, "b": 3.712, "c": 7.341, "beta": 91.34}, "sites": [["Ti", "1a", 0, 0, 0], ["Ti", "1a", 0.4995, 0, 0.141], ["Ti", "1b", 0.5736, 0.5, 0.5035], ["Pd", "1a", 0.3826, 0, 0.7585], ["Pd", "1a", 0.8926, 0, 0.3937], ["Pd", "1b", 0.1854, 0.5, 0.2634], ["Pd", "1b", 0.6802, 0.5, 0.8828], ["P", "1a", 0.305, 0, 0.4417], ["P", "1a", 0.8043, 0, 0.7033], ["P", "1b", 0.272, 0.5, 0.9472], ["P", "1b", 0.7813, 0.5, 0.1987]]}}, "notes_on_the_results": {"notes": ["Through its 5 P, Ti1 shares edges with 4 Ti and 6 Pd, and corners with 8 Ti (Ti–P–Ti 135 to 140°) and 8 Pd. Through its 5 P, Ti2 shares edges with 6 Ti and 6 Pd, and corners with 4 Ti (Ti–P–Ti 138 to 140°) and 8 Pd. Through its 5 P, Ti3 shares edges with 4 Ti and 6 Pd, and corners with 4 Ti (Ti–P–Ti 135 to 136°) and 8 Pd. Through its 4 P, Pd1 shares edges with 4 Ti and 2 Pd, and corners with 6 Ti and 8 Pd (Pd–P–Pd 100 to 129°). Through its 4 P, Pd2 shares edges with 4 Ti and 2 Pd, and corners with 8 Ti and 8 Pd (Pd–P–Pd 100 to 129°). Through their 4 P, Pd3 and Pd4 each share edges with 5 Ti and 2 Pd, and corners with 5 Ti and 8 Pd (Pd–P–Pd 100 to 129°).", "The formation energy is relative to ω-Ti (lower in r²SCAN than its usual form), fcc Pd (ferromagnetic in r²SCAN, unlike the real metal; the moments lower that metal by about 10 meV per Pd atom) and black P (measured enthalpies usually start from red P or else from white P, which lies higher).", "No lower state came from starting with parallel or opposed spins.", "It has no gap, as the valence and conduction bands overlap, by at least 0.24 eV."]}, "run_times": {"relaxation_and_ground_state": ["The learned potential PET-MAD, first guess at the structure, which DFT may not use (11 atoms): 18 s on 4 vCPUs (AMD EPYC).", "r²SCAN single point, 5 runs (11 atoms): from 12 s (200 k-points, light settings) to 23 s (60 k-points, spin-polarised) on 4 vCPUs (AMD EPYC), summing to 97 s.", "r²SCAN single point, 9 runs: from 9 s (11 atoms, 192 k-points, spin-polarised, light settings) to 31 s (22 atoms, 96 k-points, spin-polarised, light settings) on 16 vCPUs (AMD EPYC), summing to 2.9 min.", "r²SCAN relaxation (11 atoms, 216 k-points, 5 steps): 14 s on 16 vCPUs (AMD EPYC).", "r²SCAN single point with band energies, 3 runs (11 atoms, 280 k-points): from 8 s (bands at 26 k-points) to 54 s (bands at 1,223 k-points) on 16 vCPUs (AMD EPYC), summing to 82 s.", "Together these used 79 vCPU-minutes."]}}